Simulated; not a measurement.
{"material": "amorphous Hf₃₇Ta₂₇Te₃₆ oxide", "family": "optical oxide films and glasses", "design": {"base": "Ta", "second": "Hf", "second_percent": 37, "third": "Te", "third_percent": 36, "fourth": null, "fourth_percent": 0}, "nominal_atomic_percent": {"Hf": 11.8, "O": 68.1, "Ta": 8.61, "Te": 11.48}, "method": "One cell of this glass, which learned potentials quenched from the melt and DFT then relaxed. One cell's values scatter about the glass's. Springs kept the hot anions from pairing. So fast a quench leaves more disorder than a real glass has, and the composition may really crystallise or unmix. VASP then calculated the cells in r²SCAN+rVV10 at one k-point, without spin. A cell counts as relaxed if no force is over 0.15 eV/Å. A learned potential proposes how the ions follow a strain or a field, and directions in which it slides are pinned. That can leave one cell's modulus a fifth too high. The moduli are Voigt's averages, an upper bound. Neighbours are counted within 1.32 times the cation's usual distance to its three nearest anions, and their means are over the cations. The mean bond length averages each kind of bond's median. The formation energy is from the elements' crystals and molecules, whose runs had their own cutoff and k-meshes, with no correction. The electrons' responses are plain r²SCAN's. The spectrum is of independent electrons on a finer mesh, with the empty bands raised by HSE06's shift. Tauc's line is fitted where α is 30,000 to 200,000 per cm, and no gap is given where it ends well below the cells' lowest transitions. The index is at 633 nm, from ε∞ in a finite field, with that spectrum's dispersion.", "check_against_measurements": {"summary": "Against measurements on dense films and bulk glasses of oxides and oxynitrides, this method's mean error, and its root-mean-square error in a change, were: density 1% low and 5% (45 cases); Young's modulus 18% low and 21% (29 cases); index 1% high and 3% (34 cases); dielectric constant κ 3% low and 37% (76 cases); Tauc gap 13% low and 23% (31 cases, and 1 with no value). Over amorphous materials of all sorts, they were 1% high and 2% for 50 bond lengths, and 1% high and 13% for 53 coordination numbers. No formation energy or thermal conductivity was compared.", "properties": {"density": {"bar": "met", "least_change_taken_as_resolved": "12%"}, "Young's modulus": {"bar": "missed, with an error in a change of 21% (23% among films), against a bar of 11% and 64% for predicting no change", "least_change_taken_as_resolved": "26%"}, "refractive index": {"bar": "missed, with an error in a change of 4.1% among films, against a bar of 3.5% and 19% for predicting no change", "least_change_taken_as_resolved": "7%"}, "dielectric constant κ": {"bar": "missed, with an error in a change of 37% (45% among films), against a bar of 15% and 90% for predicting no change", "least_change_taken_as_resolved": "57%"}, "Tauc gap": {"bar": "missed, with an error in a change of 23%, against a bar of 9% and 39% for predicting no change", "least_change_taken_as_resolved": "26%"}, "mean bond length": {"bar": "missed, with an error in a change of 2.7% among films, against a bar of 2% and 22% for predicting no change", "least_change_taken_as_resolved": "4%"}, "mean coordination number": {"bar": "missed, with an error in a change of 13% (15% among films), against a bar of 10% and 69% for predicting no change", "least_change_taken_as_resolved": "17%"}}}, "atoms_in_the_cell": {"Hf": 12, "O": 71, "Ta": 10, "Te": 11}, "density_g_per_cm3": 7.126, "youngs_modulus_gpa": 73.86, "mean_coordination": 5.333, "mean_bond_length_angstrom": 2.016, "formation_energy_ev_per_atom": -2.655, "bulk_modulus_gpa": 54.096, "shear_modulus_gpa": 29.023, "failures": [], "structure_from_the_learned_potential": {"cubic_cell_side_angstrom": 11.431, "positions_angstrom": {"Hf": [[5.081, 6.773, 5.776], [9.808, 2.109, 3.629], [7.468, 5.409, 11.405], [5.291, 10.266, 4.066], [4.63, 2.935, 4.971], [7.794, 8.278, 10.185], [9.957, 9.645, 8.27], [9.435, 0.044, 0.094], [6.344, 11.012, 9.666], [8.416, 8.567, 5.118], [10.844, 7.239, 10.743], [2.765, 9.036, 5.888]], "O": [[7.973, 1.184, 3.744], [10.378, 1.433, 7.662], [1.928, 9.626, 11.195], [7.539, 5.588, 2.015], [10.203, 0.667, 5.087], [10.997, 3.693, 2.531], [1.856, 4.319, 10.697], [9.543, 9.092, 11.08], [1.501, 1.484, 7.742], [4.781, 8.774, 5.619], [1.965, 11.378, 9.612], [2.952, 10.458, 7.402], [9.67, 6.792, 5.788], [7.51, 8.131, 0.868], [0.04, 8.577, 9.37], [3.035, 6.985, 5.166], [7.248, 1.366, 8.841], [6.343, 2.674, 6.363], [1.096, 1.73, 2.393], [2.625, 1.891, 0.147], [9.959, 11.236, 9.532], [0.336, 10.561, 7.975], [9.274, 4.454, 0.703], [9.896, 9.083, 3.777], [1.202, 0.638, 5.197], [8.944, 6.53, 10.668], [3.826, 7.874, 0.607], [7.18, 7.162, 6.303], [9.22, 2.019, 10.78], [0.887, 9.173, 5.255], [3.418, 1.724, 3.811], [9.671, 9.676, 6.294], [0.136, 0.636, 11.261], [5.649, 6.308, 0.688], [3.426, 8.42, 9.496], [3.589, 2.083, 6.487], [4.131, 5.548, 10.108], [4.757, 6.673, 7.839], [0.213, 2.709, 9.619], [9.063, 7.674, 8.369], [3.206, 10.394, 4.341], [5.772, 2.953, 3.305], [10.559, 7.547, 1.402], [5.638, 6.307, 3.9], [1.301, 7.019, 11.428], [2.931, 11.067, 1.813], [7.494, 11.343, 11.187], [5.877, 9.02, 10.253], [0.357, 3.715, 7.207], [2.42, 6.396, 2.441], [7.888, 9.846, 8.831], [11.284, 5.724, 9.35], [9.981, 1.481, 1.655], [7.066, 3.735, 10.377], [5.439, 0.673, 5.097], [7.946, 7.793, 3.245], [4.54, 11.354, 10.688], [10.853, 3.116, 5.021], [0.445, 10.729, 3.051], [2.66, 4.808, 8.009], [8.55, 3.669, 3.461], [7.074, 9.931, 4.954], [9.131, 10.494, 1.822], [5.738, 0.09, 2.495], [4.753, 4.762, 6.099], [3.149, 4.263, 4.111], [5.386, 8.778, 2.709], [5.551, 0.033, 7.697], [1.873, 8.181, 7.502], [6.595, 6.639, 9.847], [4.044, 2.927, 9.564]], "Ta": [[0.967, 4.33, 8.867], [0.103, 1.935, 6.271], [0.173, 0.832, 9.209], [1.815, 9.345, 8.917], [9.117, 8.666, 1.837], [11.066, 10.367, 4.64], [2.865, 0.004, 11.424], [2.173, 0.475, 3.456], [6.219, 7.154, 2.349], [4.724, 7.38, 10.384]], "Te": [[9.443, 5.036, 2.501], [1.994, 5.689, 4.131], [0.091, 2.474, 0.968], [3.523, 3.657, 11.195], [2.081, 8.176, 1.24], [6.806, 0.856, 6.405], [8.641, 6.233, 7.198], [3.406, 0.917, 7.925], [6.751, 1.656, 2.371], [8.364, 2.779, 9.335], [4.558, 4.772, 8.193]]}}, "structure_relaxed_by_dft": {"cubic_cell_side_angstrom": 11.479, "positions_angstrom": {"Hf": [[5.105, 6.812, 5.778], [9.801, 2.093, 3.641], [7.521, 5.464, 11.442], [5.316, 10.299, 4.097], [4.62, 2.962, 5.013], [7.835, 8.342, 10.24], [9.998, 9.704, 8.296], [9.486, 0.028, 0.089], [6.376, 11.064, 9.717], [8.466, 8.6, 5.135], [10.894, 7.263, 10.784], [2.779, 9.089, 5.908]], "O": [[7.976, 1.158, 3.712], [10.437, 1.421, 7.684], [1.919, 9.657, 11.257], [7.6, 5.643, 2.012], [10.234, 0.653, 5.084], [10.994, 3.656, 2.549], [1.908, 4.308, 10.698], [9.606, 9.13, 11.121], [1.515, 1.476, 7.784], [4.789, 8.814, 5.632], [1.977, 11.416, 9.653], [2.952, 10.513, 7.427], [9.681, 6.835, 5.841], [7.56, 8.173, 0.872], [0.036, 8.603, 9.395], [3.053, 7.026, 5.181], [7.256, 1.4, 8.936], [6.312, 2.663, 6.416], [1.131, 1.744, 2.388], [2.682, 1.888, 0.126], [10.023, 11.285, 9.578], [0.344, 10.602, 8.016], [9.333, 4.52, 0.704], [9.951, 9.111, 3.79], [1.196, 0.675, 5.215], [8.988, 6.582, 10.674], [3.828, 7.871, 0.616], [7.194, 7.206, 6.325], [9.256, 2.007, 10.846], [0.898, 9.231, 5.287], [3.424, 1.73, 3.843], [9.715, 9.721, 6.312], [0.162, 0.649, 11.301], [5.701, 6.362, 0.679], [3.431, 8.458, 9.547], [3.573, 2.058, 6.491], [4.17, 5.59, 10.126], [4.783, 6.719, 7.848], [0.204, 2.724, 9.629], [9.073, 7.75, 8.384], [3.22, 10.445, 4.358], [5.787, 2.92, 3.377], [10.584, 7.545, 1.393], [5.675, 6.348, 3.907], [1.305, 7.05, 11.475], [2.935, 11.12, 1.822], [7.541, 11.362, 11.244], [5.905, 9.065, 10.292], [0.411, 3.715, 7.215], [2.399, 6.425, 2.491], [7.936, 9.918, 8.893], [11.34, 5.733, 9.395], [10.054, 1.452, 1.669], [7.137, 3.764, 10.446], [5.463, 0.634, 5.146], [7.986, 7.842, 3.259], [4.552, 11.376, 10.719], [10.789, 3.122, 5.068], [0.461, 10.775, 3.075], [2.684, 4.83, 8.038], [8.54, 3.653, 3.401], [7.101, 9.941, 4.969], [9.199, 10.533, 1.822], [5.718, 0.1, 2.525], [4.772, 4.799, 6.125], [3.158, 4.309, 4.159], [5.422, 8.823, 2.709], [5.6, 0.019, 7.74], [1.895, 8.214, 7.522], [6.638, 6.695, 9.889], [4.084, 2.929, 9.585]], "Ta": [[0.988, 4.347, 8.9], [0.091, 1.962, 6.295], [0.192, 0.831, 9.257], [1.81, 9.371, 8.944], [9.172, 8.698, 1.847], [11.105, 10.408, 4.662], [2.877, 11.462, 11.47], [2.185, 0.47, 3.475], [6.262, 7.2, 2.353], [4.754, 7.424, 10.43]], "Te": [[9.463, 5.04, 2.516], [1.999, 5.729, 4.174], [0.086, 2.478, 1.006], [3.563, 3.631, 11.208], [2.09, 8.208, 1.226], [6.805, 0.856, 6.454], [8.636, 6.302, 7.246], [3.397, 0.918, 7.945], [6.729, 1.652, 2.385], [8.4, 2.781, 9.417], [4.579, 4.838, 8.212]]}}, "run_times": ["melt and quench on the learned potential PET-MAD-S 1.6 (with VASP's single points, to correct its pressure), 6 runs (97 to 104 atoms): 5,208 to 9,375 s each on 4 vCPUs (AMD EPYC, Intel Xeon).", "r²SCAN+rVV10 relaxation in VASP, 6 runs (97 to 104 atoms): 426 to 816 s each on 16 vCPUs (AMD EPYC, Intel Xeon).", "r²SCAN response to a field in VASP, 4 runs (97 to 104 atoms): 1,482 to 3,579 s each on 16 vCPUs (AMD EPYC).", "r²SCAN+rVV10 force constants in VASP, 4 runs (97 to 104 atoms): 667 to 801 s each on 16 vCPUs (AMD EPYC, Intel Xeon).", "r²SCAN+rVV10 elastic constants in VASP, 6 runs (97 to 104 atoms): 988 to 1,881 s each on 16 vCPUs (AMD EPYC, Intel Xeon).", "HSE06 levels in VASP, 4 runs (97 to 104 atoms): 275 to 373 s each on 16 vCPUs (AMD EPYC).", "r²SCAN optical spectrum in VASP, 4 runs (97 to 104 atoms): 680 to 1,440 s each on 16 vCPUs (AMD EPYC, Intel Xeon)."]}